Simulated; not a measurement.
{"formula": "C12H8Ca2O6", "space_group": "P2_1/c", "property": "spin–orbit splittings at the band edges", "method": {"name": "r²SCAN with spin–orbit coupling", "program": "dft", "known_error": "In our tests on 11 semiconductors with no atom heavier than tellurium, r²SCAN's split-off energies were typically 5% under the measured ones (in Carrier and Wei, arXiv:cond-mat/0403409), while its gaps are usually too narrow, and its spin splittings have had only one test against measurement (Sakano et al., arXiv:1205.3005)."}, "notes": ["The bands, and so the gap, were made self-consistent with spin–orbit coupling, with no atom moved.", "The crystal has an inversion, which with time reversal keeps every level twofold, so no band's spins are split.", "Coordinates of k are in the reciprocal axes of the conventional cell.", "The remaining notes are on the crystal's structure and ground state.", "The gap in r²SCAN+rVV10 is typically 20 to 30% too narrow, by our tests."], "structure": {"cell": {"a": 12.527, "b": 7.66, "c": 5.79, "beta": 95.12}, "sites": [["Ca", "4e", 0.0484, 0.1211, 0.2795], ["H", "4e", 0.1203, 0.725, 0.9843], ["H", "4e", 0.2465, 0.5963, 0.7153], ["H", "4e", 0.3733, 0.1429, 0.6287], ["H", "4e", 0.4294, 0.6559, 0.892], ["C", "4e", 0.1894, 0.0717, 0.8084], ["C", "4e", 0.2998, 0.0264, 0.9089], ["C", "4e", 0.3156, 0.5589, 0.6261], ["C", "4e", 0.3866, 0.0757, 0.7937], ["C", "4e", 0.4172, 0.5917, 0.7247], ["C", "4e", 0.4921, 0.0423, 0.8896], ["O", "4e", 0.0582, 0.6626, 0.9184], ["O", "4e", 0.1106, 0.027, 0.9192], ["O", "4e", 0.1784, 0.1581, 0.6227]], "relaxed_in": "r²SCAN+rVV10", "starting_structure": "a measured one from the Crystallography Open Database"}, "values": {"r²SCAN_gap_without_the_coupling_eV": 2.82, "r²SCAN_gap_with_the_coupling_eV": 2.82, "valence_top_at": "near k = (0.33, 0, −0.33)", "conduction_bottom_at": "zone-boundary point k = (0.5, 0.5, −0.5)", "valence_spin_splitting_meV": 0, "valence_spin_splitting_coefficient_α_eV_Å": 0, "conduction_spin_splitting_meV": 0, "conduction_spin_splitting_coefficient_α_eV_Å": 0}, "ground_state": {"method": "r²SCAN+rVV10", "program": "dft", "energy_above_hull_meV_per_atom": 125, "magnetic_order": "none"}, "notes_on_the_results": {"notes": ["Without the coupling, neither edge is a threefold level that lies clear of the other bands, so no split-off energy is given."]}, "run_times": {"this_property": ["r²SCAN single point, 2 runs (56 atoms): 8 s (16 k-points) and 19 s (72 k-points) on 16 vCPUs (AMD EPYC).", "r²SCAN single point with band energies, 3 runs (56 atoms, 16 k-points): from 7 s (bands at 10 k-points) to 29 s (bands at 57 k-points) on 16 vCPUs (AMD EPYC), summing to 46 s.", "r²SCAN+SOC single point with band energies (56 atoms, 16 k-points, with a search for the band edges over many further k-points): 27 s on 16 vCPUs (AMD EPYC).", "Together these used 27 vCPU-minutes."]}}